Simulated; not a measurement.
{"formula": "Rb5CuO2(CO3)", "space_group": "Pmm2", "property": "relaxed structure and formation energy", "method": {"name": "r²SCAN", "program": "dft", "known_error": "On oxides and halides in our tests, it missed measured formation enthalpies by 0.07 eV per atom and volumes by 1% on average. Its competing phases and elements may have used any of our builds. Put on one zero, their energies agreed within 0.13 meV per atom in nine of ten, but about one magnetic run in fifty ended in another state."}, "notes": ["A learned potential took the relaxation's first steps, and DFT finished it. No distortion of lower symmetry was looked for, except any that an order of spins or orbitals brings, so the crystal may be unstable against one.", "The hull is built from a list of measured and predicted phases of these elements, in the same method. Most of those were relaxed by a learned potential and then loosely by DFT, which in a few left the potential's cell as it was.", "In our tests the cohesive energies of 22 transition metals missed by 0.4 eV per atom on average, and a compound carries its elements' errors in proportion.", "A label such as Rb1 counts that element's sites, in the structure's order.", "The formation energy is relative to bcc Rb, fcc Cu, graphite and O₂ molecules.", "Our list of phases has no other structure of this formula, so none was compared.", "r²SCAN binds monovalent Cu in oxides too weakly against divalent Cu and the metal, by about 0.1 eV for each Cu atom in our test against measurement. So it makes Cu₂O unstable against CuO and Cu, though the real one is stable.", "r²SCAN puts Cu's and Ag's filled d levels too high, so such a compound's gap is typically 0.8 to 1.5 eV too narrow, and can close."], "values": {"formation_energy_eV_per_atom": -1.469, "energy_above_hull_meV_per_atom": 42, "cohesive_energy_eV_per_atom": 3.92, "band_gap_eV": 1.06, "gap_is_direct": false, "least_direct_gap_eV": 1.08, "density_g_per_cm3": 3.42, "volume_Å3_per_atom": 23.59, "magnetic_order": "none", "dimensions_of_bonding": 3, "is_polar": true, "nearest_neighbours_Å": {"C–O": 1.3, "Cu–O": 1.79, "Rb–O": 2.74}, "neighbours": {"Rb1": "8 O (2 at 2.83, 2 at 3.07 and 4 at 3.72 Å) and 6 Rb (2 at 3.64 and 4 at 3.70 Å)", "Rb2": "4 O (2 at 2.84 and 2 at 3.06 Å) [RbO₄, with angles of 86, 100, 125 and 166°]", "Rb3": "5 O (4 at 2.74 to 2.83 and 1 at 3.46 Å) and 2 Cu at 3.44 Å", "Cu": "2 O at 1.79 Å (180° apart)", "C": "3 O at 1.30 Å", "O1": "1 C at 1.30 Å and 4 Rb (2 at 2.79 and 2 at 3.07 Å)", "O2": "1 Cu at 1.79 Å and 5 Rb (2 at 2.74, 1 at 2.83 and 2 at 2.84 Å)", "O3": "1 C at 1.30 Å and 6 Rb (3 at 2.83 to 3.06 and 3 at 3.46 to 3.72 Å)"}, "shortest_distances_of_other_pairs_Å": {"Rb–C": 3.56}, "lowest_mixture_of_other_formulas": [{"formula": "Rb2CO3", "space_group": "P2_1/c", "share_of_atoms": 0.5, "formation_energy_eV_per_atom": -1.885, "structure_is_from": "the Materials Project"}, {"formula": "Rb3CuO2", "space_group": "P2_1/c", "share_of_atoms": 0.5, "formation_energy_eV_per_atom": -1.137, "structure_is_from": "the Materials Project"}], "energy_above_that_mixture_meV_per_atom": 42}, "structure": {"cell": {"a": 5.439, "b": 9.228, "c": 5.639}, "sites": [["Rb", "1a", 0, 0, 0], ["Rb", "2g", 0, 0.2685, 0.4732], ["Rb", "2h", 0.5, 0.2718, 0.9656], ["Cu", "1b", 0, 0.5, 0.9722], ["C", "1c", 0.5, 0, 0.5178], ["O", "1c", 0.5, 0, 0.7475], ["O", "2g", 0, 0.3063, 0.9729], ["O", "2h", 0.5, 0.1219, 0.404]], "relaxed_in": "r²SCAN", "before_relaxation": {"source": "a calculated one, made by putting other elements into a structure from the Materials Project or the Crystallography Open Database and relaxing it with the learned potential PET-OMat", "space_group": "Pmm2", "cell": {"a": 5.533, "b": 9.323, "c": 5.72}, "sites": [["Rb", "1a", 0, 0, 0], ["Rb", "2g", 0, 0.2758, 0.4809], ["Rb", "2h", 0.5, 0.27, 0.9839], ["Cu", "1b", 0, 0.5, 0.9792], ["C", "1c", 0.5, 0, 0.5371], ["O", "1c", 0.5, 0, 0.7664], ["O", "2g", 0, 0.3057, 0.9794], ["O", "2h", 0.5, 0.122, 0.4244]]}}, "notes_on_the_results": {"notes": ["No moments survive from a start with parallel spins.", "The band gap is indirect, from the zone-boundary point k = (0, 0.5, 0) to Γ. The least direct gap lies at Γ. Here k is in the reciprocal axes of the conventional cell."]}, "run_times": {"relaxation_and_ground_state": ["r²SCAN single point, 2 runs (12 atoms): 22 s (36 k-points, spin-polarised) and 24 s (150 k-points) on 4 vCPUs (Intel Xeon).", "r²SCAN relaxation (12 atoms, 36 k-points, 6 steps): 21 s on 4 vCPUs (Intel Xeon).", "r²SCAN single point with band energies, 2 runs (12 atoms, 36 k-points): 19 s (bands at 8 k-points) and 34 s (bands at 49 k-points) on 4 vCPUs (Intel Xeon).", "Together these used 8.0 vCPU-minutes."]}}